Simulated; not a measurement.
{"material": "amorphous Hf₈₂La₉Sc₉ oxide", "family": "amorphous high-κ oxides", "design": {"base": "Hf", "second": "Sc", "second_percent": 9, "third": "La", "third_percent": 9, "fourth": null, "fourth_percent": 0, "nitrogen": 0}, "nominal_atomic_percent": {"Hf": 28.18, "La": 3.09, "O": 65.64, "Sc": 3.09}, "method": "The learned potential PET-MAD-S 1.6 cooled 6 melts of about 99 atoms (starting temperature 4200 to 4500 K) at 93 to 290 K/ps, with its pressure corrected to DFT's, to 45% of their starting temperature, and then to 300 K in a few ps. r²SCAN+rVV10 then relaxed each glass's atoms and volume at 0 K. Springs kept the hot anions from pairing. So fast a quench leaves more disorder than a real glass has, and the composition may really crystallise or unmix. VASP then calculated the cells in r²SCAN+rVV10 at one k-point, without spin. A cell counts as relaxed if no force is over 0.15 eV/Å. A learned potential proposes how the ions follow a strain or a field, and directions in which it slides are pinned. That can leave one cell's modulus a fifth too high. The moduli are Voigt's averages, an upper bound. Neighbours are counted within 1.32 times the cation's usual distance to its three nearest anions, and their means are over the cations. The mean bond length averages each kind of bond's median. The formation energy is from the elements' crystals and molecules, whose runs had their own cutoff and k-meshes, with no correction. The electrons' responses are plain r²SCAN's. The spectrum is of independent electrons on a finer mesh, with the empty bands raised by HSE06's shift. Tauc's line is fitted where α is 30,000 to 200,000 per cm, and no gap is given where it ends well below the cells' lowest transitions. The index is at 633 nm, from ε∞ in a finite field, with that spectrum's dispersion.", "check_against_measurements": {"summary": "Against measurements on dense films and bulk glasses of oxides and oxynitrides, this method's mean error, and its root-mean-square error in a change, were: density 1% low and 5% (45 cases); Young's modulus 18% low and 21% (29 cases); index 1% high and 3% (34 cases); dielectric constant κ 3% low and 37% (76 cases); Tauc gap 13% low and 23% (31 cases, and 1 with no value). Over amorphous materials of all sorts, they were 1% high and 2% for 50 bond lengths, and 1% high and 13% for 53 coordination numbers. No formation energy or thermal conductivity was compared.", "properties": {"density": {"bar": "met", "least_change_taken_as_resolved": "12%"}, "Young's modulus": {"bar": "missed, with an error in a change of 21% (23% among films), against a bar of 11% and 64% for predicting no change", "least_change_taken_as_resolved": "26%"}, "refractive index": {"bar": "missed, with an error in a change of 4.1% among films, against a bar of 3.5% and 19% for predicting no change", "least_change_taken_as_resolved": "7%"}, "dielectric constant κ": {"bar": "missed, with an error in a change of 37% (45% among films), against a bar of 15% and 90% for predicting no change", "least_change_taken_as_resolved": "57%"}, "Tauc gap": {"bar": "missed, with an error in a change of 23%, against a bar of 9% and 39% for predicting no change", "least_change_taken_as_resolved": "26%"}, "mean bond length": {"bar": "missed, with an error in a change of 2.7% among films, against a bar of 2% and 22% for predicting no change", "least_change_taken_as_resolved": "4%"}, "mean coordination number": {"bar": "missed, with an error in a change of 13% (15% among films), against a bar of 10% and 69% for predicting no change", "least_change_taken_as_resolved": "17%"}}}, "density_g_per_cm3": {"mean": 8.919, "standard_error": 0.055, "cells": 6}, "youngs_modulus_gpa": {"mean": 142.216, "standard_error": 5.317, "cells": 6}, "refractive_index": {"mean": 2.104, "standard_error": 0.008, "cells": 4}, "static_dielectric_constant": {"mean": 21.581, "standard_error": 0.711, "cells": 4}, "tauc_gap_ev": {"mean": 5.433, "standard_error": 0.028, "cells": 4}, "mean_coordination": {"mean": 6.554, "standard_error": 0.048, "cells": 6}, "mean_bond_length_angstrom": {"mean": 2.149, "standard_error": 0.003, "cells": 6}, "formation_energy_ev_per_atom": {"mean": -3.759, "standard_error": 0.008, "cells": 6}, "reuss_lower_bound_on_youngs_modulus_gpa": 125.228, "neighbours": {"Hf": {"O": {"number": 6.47, "median_distance_angstrom": 2.106}}, "La": {"O": {"number": 7.611, "median_distance_angstrom": 2.501}}, "O": {"Hf": {"number": 2.787, "median_distance_angstrom": 2.106}, "La": {"number": 0.351, "median_distance_angstrom": 2.501}, "Sc": {"number": 0.29, "median_distance_angstrom": 2.133}}, "Sc": {"O": {"number": 6.278, "median_distance_angstrom": 2.133}}}, "spectrum": {"note": "Near and below the gap it includes the defect states that so fast a quench leaves.", "photon_energy_ev": [4.4, 4.9, 5.4, 5.9, 6.4, 6.9, 7.4, 7.9, 8.4], "epsilon_2": [0.0, 0.0, 0.023, 0.331, 1.197, 2.697, 4.194, 5.103, 5.471]}, "notes_on_the_results": {"remarks": ["1 of the 6 melts showed Bragg peaks at first, and ended amorphous only when cooled again, faster.", "HSE06's highest filled and lowest empty levels at Γ, which may be a defect's, lie 5.33, 5.31, 5.14, 5.23 eV apart in the cells. It puts the six levels on each side of the gap 1.14 eV further apart, on average, than r²SCAN does.", "Tauc's line is fitted to the cells' mean r²SCAN spectrum of independent electrons, raised by that much, where α is 30,000 to 200,000 cm⁻¹. α first reaches 10,000 cm⁻¹ at 5.65 eV and 100,000 cm⁻¹ at 6.25 eV.", "The cells' own indices are 2.128, 2.090, 2.101, 2.098, and those cells' mean density is 8.911 g/cm³."]}, "run_times": ["melt and quench on the learned potential PET-MAD-S 1.6 (with VASP's single points, to correct its pressure), 6 runs (99 atoms): 7,396 to 13,475 s each on 4 vCPUs (AMD EPYC).", "r²SCAN+rVV10 relaxation in VASP, 6 runs (99 atoms): 337 to 2,675 s each on 16 vCPUs (AMD EPYC, Intel Xeon).", "r²SCAN response to a field in VASP, 4 runs (99 atoms): 1,622 to 4,095 s each on 16 vCPUs (AMD EPYC, Intel Xeon).", "r²SCAN+rVV10 force constants in VASP, 4 runs (99 atoms): 887 to 1,207 s each on 16 vCPUs (AMD EPYC).", "r²SCAN+rVV10 elastic constants in VASP, 6 runs (99 atoms): 1,161 to 3,450 s each on 16 vCPUs (AMD EPYC, Intel Xeon).", "HSE06 levels in VASP, 4 runs (99 atoms): 214 to 532 s each on 16 vCPUs (AMD EPYC, Intel Xeon).", "r²SCAN optical spectrum in VASP, 4 runs (99 atoms): 625 to 969 s each on 16 vCPUs (AMD EPYC, Intel Xeon)."]}